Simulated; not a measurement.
{"formula": "Y3RhAl3Sn2", "space_group": "P-62m", "property": "optical response and colour of a metal", "method": {"name": "r²SCAN", "program": "dft", "known_error": "In our tests on 21 metals, its reflectance near 633 nm missed the measured one by 4 percentage points in the median, but by 19 to 28 in copper, TiN and AuAl₂, and in an earlier test by 38 in VN."}, "notes": ["The spectrum is that of independent particles, without local fields or spin–orbit coupling. The free electrons' damping isn't calculated, but taken as 0.1 eV. The transitions between bands are smeared by 0.1 eV, and their lifetimes, which would smooth peaks and dips, are left out.", "A reflectance is a flat surface's at normal incidence, and the colour is that of its mirror reflection in daylight. They and ε are means over polarisations. The film is free-standing and has that mean ε, and the sunlight is AM1.5G. The sphere is far smaller than the wavelength, and a value for a range is a mean over photon energy. The dip is the lowest clear local minimum from 390 to 750 nm, and its place is only rough.", "The lowest plasmon is taken as the first energy at which ε₁ rises through zero with an ε₂ under 2, or under 5 if that zero is sharp. The strongest peak of energy loss can lie far higher. Over 8 eV ε₁ often grazes zero, so the plasmon can be many eV wide, and another zero could have counted. Its energy hasn't been tested against measurement."], "structure": {"cell": {"a": 7.219, "c": 4.342}, "sites": [["Y", "3f", 0.3965, 0, 0], ["Rh", "1a", 0, 0, 0], ["Al", "3g", 0.7808, 0, 0.5], ["Sn", "2d", "1/3", "2/3", 0.5]], "relaxed_in": "r²SCAN", "starting_structure": "a calculated one from the Alexandria database"}, "values": {"unscreened_plasma_energy_of_free_electrons_eV": 2.96, "least_unscreened_plasma_energy_over_polarisations_eV": 2.89, "polarisation_of_plasmon_and_onset": "none, as they are those of the mean ε", "lowest_plasmon_eV": 14.36, "interband_onset_eV": null, "reflectance_percent": {"450 nm": 51, "550 nm": 49, "633 nm": 51, "650 nm": 50}, "permittivity_at_633_nm": {"ε1": 9.9, "ε2": 19}, "dip_in_reflectance": {"wavelength_nm": 400, "reflectance_percent": 46}, "interband_ε2": {"0.5 eV": 16, "0.75 eV": 12, "1 eV": 17, "1.25 eV": 17, "1.5 eV": 22, "2 eV": 19, "3 eV": 16, "5 eV": 8.5}, "colour_CIELAB": {"L*": 75, "a*": 2, "b*": -1, "C*": 3}, "sunlight_absorbed_by_an_opaque_piece_percent": 51, "daylight_through_a_10_nm_film_percent": 22, "width_of_hyperbolic_range_eV": 0.0, "absorption_of_a_small_sphere_in_water_um2_per_um3": {"400 to 700 nm": 11, "700 to 1350 nm": 4.0}, "mean_interband_ε2_from_800_to_2500_nm": 16}, "ground_state": {"method": "r²SCAN", "program": "dft", "energy_above_hull_meV_per_atom": 54, "magnetic_order": "none"}, "notes_on_the_results": {"notes": ["The free electrons' plasma energy is 2.96 eV (2.9 across c and 3.1 along c). The mean ε₁ first rises through zero at 0.62 eV, but with an ε₂ of 16 that is too damped to count as a plasmon. The lowest zero that is sharp, or has little loss, is the plasmon at 14.36 eV.", "Up to 8 eV, the mean ε₂ of the transitions between bands has local peaks of 24 at 1.6 eV and 20 at 3.6 eV. It is already over 1 at 0.3 eV, the lowest energy that is looked at, so no onset is given. A clear window, in which it stays under 1 just above the plasmon, is looked for only where the plasmon lies under 5 eV.", "At 633 nm, by axis, ε is 16 + 19i across c and −3.2 + 19i along c. Depending on the polarisation, it reflects 48% across c and 56% along c, a contrast of 8 points.", "The absorption of a small sphere of it in water has no strong, clear peak between 0.5 and 5 eV, but rises to 64 μm² per μm³ by 5 eV. The sphere's plasmon needs ε₁ near −3.5 and a small ε₂.", "From 3.90 eV to 4.19 eV, ε₁ is negative for one polarisation and positive for another, and that is the widest of several such stretches. But to count as hyperbolic it has to be larger in size than ε₂ in both, and no such range is 0.05 eV wide. Within that stretch it comes nearest at 4.00 eV, where ε is −4.6 + 15i across c and 1.7 + 12i along c."]}, "run_times": {"this_property": ["r²SCAN single point with independent-particle optics (9 atoms, 360 k-points, 122 bands, k·p interpolation between the k-points): 1.8 min on 4 vCPUs (Intel Xeon)."]}}